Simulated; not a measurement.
{"subject": "cubic BN with Si on 3.12% of the B sites (2.7×10²¹ cm⁻³)", "series": ["Dopants on 3.12% of the B sites of cubic BN (2.7×10²¹ cm⁻³)", "Si on B in cubic BN"], "host": {"name": "cubic BN", "space_group": "F-43m", "conventional_vectors_ang": {"a": [3.61, 0.0, 0.0], "b": [0.0, 3.61, 0.0], "c": [0.0, 0.0, 3.61]}, "about": "Its lattice was relaxed beforehand in our DFT code, with r²SCAN.", "conduction_edge_at": "X", "valence_edge_at": "Γ"}, "cell": {"about": "One neutral dopant in a periodic cell with the undoped lattice, so the dopants form an ordered array, all of them substitutional, with no pairs, clusters or compensating defects. It doesn't show whether so much can be dissolved, or how much of it would be active in a real sample. In particular, one neutral dopant can't form a negative DX centre by taking another's electron.", "formula": "B31N32Si", "nearest_dopants_apart_ang": 7.2, "vectors_ang": [[7.219, 0.0, 0.0], [0.0, 7.219, 0.0], [0.0, 0.0, 7.219]]}, "structure": {"method": "r²SCAN in VASP 6.6.1 (our patched build), on a k-mesh of 4×4×4, shifted off Γ, with our own optimiser. PBEsol first relaxed 6 starts with no symmetry in a cell of 64 atoms: the dopant on its site, with its neighbours moved out or in, with a bond broken in either of two ways, and shaken. r²SCAN then relaxed the lowest few there, each with the symmetry that it nearly had, and the best once more with no symmetry and a bond stretched. A form with less symmetry is taken only if it's lower by about 0.03 eV. In r²SCAN, a dopant whose valence differs from the replaced atom's began with a moment, and unless one is given lost it, or was lower without it. A hybrid's own relaxation, which wasn't run, might trap a carrier that this leaves free.", "site": "B site, beside 4 N", "point_group": "-43m", "keeps_the_site's_symmetry": true, "dopant's_move_ang": 0.0, "bonds_ang": ["N 1.682", "N 1.682", "N 1.682", "N 1.682"], "the_replaced_atom's_bonds_ang": ["N 1.563", "N 1.563", "N 1.563", "N 1.563"], "atoms_near_the_dopant_ang": ["Si 0.000 0.000 0.000", "N 0.971 -0.971 -0.971", "N 0.971 0.971 0.971", "N -0.971 -0.971 0.971", "N -0.971 0.971 -0.971", "B -0.001 1.838 1.838", "B 0.001 1.838 -1.838", "B 0.001 -1.838 1.838", "B -0.001 -1.838 -1.838", "B 1.838 -0.001 1.838", "B 1.838 0.001 -1.838", "B 1.838 1.838 -0.001", "B 1.838 -1.838 0.001", "B -1.838 0.001 1.838", "B -1.838 -0.001 -1.838", "B -1.838 1.838 0.001", "B -1.838 -1.838 -0.001", "N 0.904 -0.904 2.711", "N 0.904 0.904 -2.711", "N 0.904 2.711 -0.904", "N 0.904 -2.711 0.904", "N 2.711 -0.904 0.904", "N 2.711 0.904 -0.904", "N -2.711 -0.904 -0.904", "N -2.711 0.904 0.904", "N -0.904 -0.904 -2.711", "N -0.904 0.904 2.711", "N -0.904 2.711 0.904", "N -0.904 -2.711 -0.904"]}, "lattice_strain": {"method": "r²SCAN in VASP 6.6.1 (our patched build): the doped cell's stress, less the undoped cell's and corrected for the plane waves' cutoff and the forces left on its atoms, over the host's stiffness. This is the strain that would free the cell, to first order, averaged over the dopant's orientations. It includes the free carriers' own effect. The bands below are at the undoped lattice, and the gap's further change is the undoped host's under this strain, in r²SCAN.", "known_error": "Against measured lattices, for 17 dopants in Si, Ge, diamond, GaAs, GaSb and two oxides, the median error in the strain over the dopants' density was 0.25 Å³, or 9%, with every sign right, which passed our check. In those oxides, Nb's in SrTiO₃ was 1% too large, and Sn's in In₂O₃ 37% too small. It has no layered host.", "mean_linear_strain_percent": 0.65, "linear_strain_over_the_dopants'_density_ang3": 2.45, "gap's_further_change_eV": -0.026}, "bands": {"method": "Each method is a self-consistent run in VASP 6.6.1 (our patched build) on the structure above, with a Gaussian smearing of 0.08 eV and no spin–orbit coupling. Our own script unfolds its orbitals by projecting them on the host's Bloch states. A doped cell's band edge is where most of the weight of the host's edge state has gone, so the dopant's own states may lie in the gap beyond it. Where the dopant splits degenerate states, an edge or valley is the mean of those that fold onto one k-point of the cell. Changes are from the same cell with no dopant, and an edge's own shift is against the mean potential at the cores of the host's atoms beyond the dopant's neighbours. A share on an atom is that of the weight within all the atoms' spheres. Carriers count as free where over half of their orbital (or 35%, if that gives a whole number of them) lies on the host's few states nearest the edge, or nearly all on its nearest dozen, and the edge itself holds some. Two filled orbitals that share one such state evenly count as one. The plane waves reach 430 eV, with the PAW files B_GW, N_GW and Si_GW. The undoped host's Fermi surface for that many carriers comes from fine k-meshes of its primitive cell, in the same method, at 0 K, and gives the rigid bands' values. The unfolded band's shift and slope at 2 pairs of k-points then give the values with the dopant, and those with the same carriers in a uniform background in its place. Those points lie away from the array's Bragg planes, on HSE06's surface for the nearest of 0.5, 1, 2 or 3 carriers in the cell. An ordered array also slows an orbital just by mixing in the host's states that it folds nearby, as a random alloy wouldn't. So the slope is divided by that which the same mixture of up to 14 of the nearest would have in the rigid bands. The Fermi level and the edges keep the array's repulsion between those states, except among nearly level ones, whose mean is taken. The optical mass is ne²/ε₀ωp², with ωp unscreened, so a measured plasma edge lies lower by about √ε∞. It has no enhancement by phonons. None of these functionals has the carriers' dynamical screening, which narrows a real doped crystal's gap, and only the hybrid has part of their exchange.", "known_error": "The masses missed our check against measured plasma energies: for 10 pairs of host and dopant, HSE06's median error was 32%, and the meta-GGAs' 19 to 34%. In HSE06, Mo in In₂O₃ got no mass, and counts as a miss. P in Ge was within 1%, Sn in In₂O₃ about 10% too light, C in GaAs 45% too heavy, and Nb in SrTiO₃ 65% too light. Two labs' masses for Al in ZnO themselves differ by a factor of 1.8. The rise of the absorption edge, or of the Fermi level over the valence edge, missed our check: for 10 donors in oxides and GaN, HSE06's was always above the measured one, by a median of 0.24 eV, or 82%, and the meta-GGAs' by 0.23 to 0.29 eV. It had the right order in 39 of the 41 pairs of one lab's samples that differ by over 0.05 eV. The gap's narrowing by carriers missed our check: for Si in β-Ga₂O₃ and Zn in GaAs, HSE06 gave only about 12% of that inferred from measurements, and the meta-GGAs about 5%. In our tests on F in ZnO and Al in Si, a cutoff of 620 eV with finer grids moved the meta-GGAs' change of gap, Fermi level and mass by at most 1%. For Al in 54 atoms of Si, a finer k-mesh moved HSE06's by 3%, 1% and under 1%. The array's shape matters. For 147 dopants in two shapes of cell, scaled to one concentration, r²SCAN's change of gap differed by a median of 0.012 eV (28% of it), and for one in ten by over 0.04 eV, or more than its own size. Between two shapes of cell, for 120 donors and acceptors in r²SCAN, the dopant's effect on the Fermi level differed by a median of 0.006 eV (2% of its depth), and for one in ten by over 0.04 eV (9%). Its effect on the mass differed by under 4% of the mass for nine in ten.", "HSE06, a screened hybrid": {"k_mesh": "3×3×3, through Γ", "spin": "It was run without spin.", "outcome": "Each dopant gives 1 free electron to the host's conduction band, or 2.7×10²¹ cm⁻³.", "undoped_gap_eV": 5.785, "gap_change_eV": -0.285, "conduction_edge": {"shift_eV": -0.39, "weight_kept_percent": 98, "on_the_dopant_percent": 9.4}, "valence_edge": {"shift_eV": -0.105, "weight_kept_percent": 99, "on_the_dopant_percent": 0.6}, "free_electrons": {"with_the_dopant": {"fermi_level_above_the_conduction_edge_eV": 0.774, "fermi_level_above_the_valence_edge_eV": 6.274, "optical_mass_in_electron_masses": 0.427, "unscreened_plasma_energy_eV": 2.93}, "undoped_in_a_uniform_background": {"gap_change_eV": -0.117, "fermi_level_above_the_conduction_edge_eV": 0.79, "optical_mass_in_electron_masses": 0.419, "unscreened_plasma_energy_eV": 2.96}, "undoped_with_rigid_bands": {"fermi_level_above_the_conduction_edge_eV": 0.762, "optical_mass_in_electron_masses": 0.43, "unscreened_plasma_energy_eV": 2.92, "states_at_the_fermi_level_per_eV_cm3": 5.7e+21}}, "band_at_the_fermi_surface": {"slope_over_the_undoped_band's": 1.01, "at_each_pair_of_k_points": [1.01, 1.01], "with_only_the_seven_nearest_put_down_to_the_array": 1.0, "with_the_array's_own_slowing": 0.98, "weight_kept_percent": 93, "on_the_dopant_percent": 11.0, "mostly_in_its_shell": "d", "on_the_replaced_atom_when_undoped_percent": 1.9}}, "r²SCAN, a meta-GGA": {"k_mesh": "6×6×6, shifted off Γ", "spin": "It was run without spin.", "outcome": "Each dopant gives 1 free electron to the host's conduction band, or 2.7×10²¹ cm⁻³.", "undoped_gap_eV": 4.99, "gap_change_eV": -0.183, "conduction_edge": {"shift_eV": -0.288, "weight_kept_percent": 98, "on_the_dopant_percent": 9.1}, "valence_edge": {"shift_eV": -0.106, "weight_kept_percent": 99, "on_the_dopant_percent": 0.6}, "free_electrons": {"with_the_dopant": {"fermi_level_above_the_conduction_edge_eV": 0.731, "fermi_level_above_the_valence_edge_eV": 5.538, "optical_mass_in_electron_masses": 0.448, "unscreened_plasma_energy_eV": 2.86}, "undoped_in_a_uniform_background": {"gap_change_eV": -0.023, "fermi_level_above_the_conduction_edge_eV": 0.743, "optical_mass_in_electron_masses": 0.441, "unscreened_plasma_energy_eV": 2.88}, "undoped_with_rigid_bands": {"fermi_level_above_the_conduction_edge_eV": 0.741, "optical_mass_in_electron_masses": 0.442, "unscreened_plasma_energy_eV": 2.88, "states_at_the_fermi_level_per_eV_cm3": 5.8e+21}, "rigid_bands'_change_with_spin_orbit_coupling": {"fermi_level's_depth_eV": 0.0, "optical_mass_percent": 0}}, "band_at_the_fermi_surface": {"slope_over_the_undoped_band's": 0.99, "at_each_pair_of_k_points": [0.99, 0.98], "with_only_the_seven_nearest_put_down_to_the_array": 0.98, "with_the_array's_own_slowing": 0.96, "weight_kept_percent": 94, "on_the_dopant_percent": 10.0, "mostly_in_its_shell": "p", "on_the_replaced_atom_when_undoped_percent": 1.9}}, "TASK, a meta-GGA made for band gaps": {"k_mesh": "6×6×6, shifted off Γ", "spin": "It was run without spin.", "outcome": "Each dopant gives 1 free electron to the host's conduction band, or 2.7×10²¹ cm⁻³.", "undoped_gap_eV": 5.444, "gap_change_eV": -0.223, "conduction_edge": {"shift_eV": -0.329, "weight_kept_percent": 98, "on_the_dopant_percent": 8.8}, "valence_edge": {"shift_eV": -0.106, "weight_kept_percent": 99, "on_the_dopant_percent": 0.6}, "free_electrons": {"with_the_dopant": {"fermi_level_above_the_conduction_edge_eV": 0.779, "fermi_level_above_the_valence_edge_eV": 6.001, "optical_mass_in_electron_masses": 0.424, "unscreened_plasma_energy_eV": 2.94}, "undoped_in_a_uniform_background": {"gap_change_eV": -0.06, "fermi_level_above_the_conduction_edge_eV": 0.79, "optical_mass_in_electron_masses": 0.418, "unscreened_plasma_energy_eV": 2.96}, "undoped_with_rigid_bands": {"fermi_level_above_the_conduction_edge_eV": 0.785, "optical_mass_in_electron_masses": 0.42, "unscreened_plasma_energy_eV": 2.95, "states_at_the_fermi_level_per_eV_cm3": 5.5e+21}}, "band_at_the_fermi_surface": {"slope_over_the_undoped_band's": 0.99, "at_each_pair_of_k_points": [0.99, 0.99], "with_only_the_seven_nearest_put_down_to_the_array": 0.99, "with_the_array's_own_slowing": 0.97, "weight_kept_percent": 94, "on_the_dopant_percent": 9.8, "mostly_in_its_shell": "p", "on_the_replaced_atom_when_undoped_percent": 1.9}}, "LAK, a meta-GGA made for gaps and bonding": {"k_mesh": "6×6×6, shifted off Γ", "spin": "It was run without spin.", "outcome": "Each dopant gives 1 free electron to the host's conduction band, or 2.7×10²¹ cm⁻³.", "undoped_gap_eV": 5.528, "gap_change_eV": -0.224, "conduction_edge": {"shift_eV": -0.326, "weight_kept_percent": 98, "on_the_dopant_percent": 9.4}, "valence_edge": {"shift_eV": -0.102, "weight_kept_percent": 99, "on_the_dopant_percent": 0.6}, "free_electrons": {"with_the_dopant": {"fermi_level_above_the_conduction_edge_eV": 0.712, "fermi_level_above_the_valence_edge_eV": 6.015, "optical_mass_in_electron_masses": 0.455, "unscreened_plasma_energy_eV": 2.84}, "undoped_in_a_uniform_background": {"gap_change_eV": -0.047, "fermi_level_above_the_conduction_edge_eV": 0.725, "optical_mass_in_electron_masses": 0.447, "unscreened_plasma_energy_eV": 2.86}, "undoped_with_rigid_bands": {"fermi_level_above_the_conduction_edge_eV": 0.721, "optical_mass_in_electron_masses": 0.449, "unscreened_plasma_energy_eV": 2.86, "states_at_the_fermi_level_per_eV_cm3": 6e+21}}, "band_at_the_fermi_surface": {"slope_over_the_undoped_band's": 0.99, "at_each_pair_of_k_points": [0.99, 0.98], "with_only_the_seven_nearest_put_down_to_the_array": 0.98, "with_the_array's_own_slowing": 0.95, "weight_kept_percent": 92, "on_the_dopant_percent": 11.0, "mostly_in_its_shell": "p", "on_the_replaced_atom_when_undoped_percent": 2.0}}, "agreement": "The methods agree on the number of free carriers. At the undoped lattice the gap narrows in HSE06, r²SCAN, TASK and LAK. Against the rigid bands', the optical mass changes by no more than 8% in HSE06, r²SCAN, TASK and LAK."}, "repeat_in_a_second_code": {"method": "This case was drawn to be run in PBEsol in both VASP and Quantum ESPRESSO 7.5 (PseudoDojo's norm-conserving potentials, at 90 Ry), on the same structure and k-points. That tests the programs and potentials, and not the functional or our unfolding, since both take VASP's weights. Nor are these strains predictions, as the atoms aren't at rest in PBEsol.", "gap_change_eV": {"VASP": -0.181, "Quantum ESPRESSO": -0.185, "difference_percent": -2}, "conduction_band's_slope_over_the_undoped_one's": {"VASP": 0.985, "Quantum ESPRESSO": 0.982, "difference_percent": 0}, "scattering_potential_for_electrons_eV_ang3": {"VASP": 0, "Quantum ESPRESSO": 0}, "linear_strain_over_the_dopants'_density_ang3": {"VASP": 2.42, "Quantum ESPRESSO": 2.41, "difference_percent": 0}}, "run_times": ["PBEsol bands of the doped cell in Quantum ESPRESSO (64 atoms): 227 s on 32 vCPUs (AMD EPYC).", "PBEsol bands of the undoped cell in Quantum ESPRESSO (64 atoms): 109 s on 32 vCPUs (Intel Xeon)."]}